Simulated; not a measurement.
{"material": "amorphous SiO₂/largely crystalline HfO₂ with an oxide layer of 75% Ac and 25% Y", "family": "dipole layers between amorphous silica and largely crystalline hafnia", "design": {"dopant": "Y", "codopant": "Ac", "share": 75}, "added_cations_1e14_per_cm2": {"Ac": 5.44, "Y": 1.81}, "method": "Learned potentials made this structure. NEP89 quenched the two films, and PET-MAD relaxed them, and then, with every mass set to 25 u, melted the middle of the stack at 5000 K, held it at 3200 K for 4.5 ps, cooled it to 1400 K in 9 ps and then to 100 K, and relaxed it. r²SCAN at 500 eV (PAW, Γ point, dipole correction) then relaxed it for up to 12 steps, towards 0.12 eV/Å. Atoms tagged 0 stayed where the potentials put them, and those tagged 2 moved as one body. The undoped stacks' and crystalline oxides' values were calculated beforehand in the DFT code, with the same PAW files. A threshold shift is the vacuum step of a blank, which is the same stack with a layer of HfO₂, less this stack's.", "check_against_measurements": "This method missed its check: for six elements, differences between mean shifts were 0.32 V off, where 0.25 was allowed and predicting no change gives 0.44. That supports a large change's direction, and not its size. The other quantities are unchecked. No measured shift was compared for Ac. Measured with Y alone, in other stacks: −0.14 V for 0.1 nm of its oxide, and −0.22 V for 0.7 nm (Zheng et al., IEEE Transactions on Electron Devices, 2022).", "limits": "There is no silicon channel, gate metal or fixed charge, and the layer was put at the interface by hand. The potentials have no explicit long-range electrostatics. PET-MAD's energies favour large dipoles more than r²SCAN's do, so it probably exaggerates differences between layers. The slab's free faces can set its gap. The melt's height is fixed by an assumed volume for each oxide, which the added thickness mostly repeats.", "note": "This is one small glass. Its step scatters from glass to glass by 0.6 to 1.2 V, depending on the layer, so only the mean of many is a prediction. A state's shares are as the DFT code divides it among the atoms, and another division would give other shares.", "zero_of_the_shifts": "The blank only adds HfO₂ to HfO₂, which should shift nothing, yet its vacuum step lies 0.26 ± 0.05 V from that of the stack with no layer, for an unknown cause. So the zero of these shifts is unsure by about that much, and those from the blank were mostly more negative than the measured ones.", "threshold_shift_of_all_cells_V": {"mean": -0.555, "standard_error": 0.07, "cells": 128, "mean_from_the_stack_with_no_layer": -0.291}, "r2SCAN": {"vacuum_step_hafnia_less_silica_eV": 0.615, "slab_gap_eV": 3.331, "highest_filled_state_shares": {"Si": 0.0, "O": 0.95, "Hf": 0.05, "Ac": 0.0, "Y": 0.0}, "lowest_empty_state_shares": {"Si": 0.12, "O": 0.68, "Hf": 0.03, "Ac": 0.14, "Y": 0.03}, "threshold_shift_V": -2.636, "largest_force_left_eV_per_angstrom": 0.586, "dopants": {"Ac": {"effective_coordination_number": 5.7, "oxygen_bond_angstrom": 2.543, "share_of_its_oxygens_on_Si": 0.34, "share_of_its_oxygens_on_Hf": 0.75}, "Y": {"effective_coordination_number": 5.09, "oxygen_bond_angstrom": 2.248, "share_of_its_oxygens_on_Si": 0.45, "share_of_its_oxygens_on_Hf": 0.64}}, "Si_O_Si_bridges": 43, "oxygens_on_one_Si": 10, "O_O_bonds": 0}, "structure_from_the_learned_potentials": {"cell_angstrom": [10.5, 10.5, 30.0], "elements": "Si O O Si O O Si O O O O O O O O O O O Si Si O Si O O O O Si Si O O Si O O Si Si O Si O Si Si O O O O Si Si O O O O O O O Si Si O O O Si Si Si O O Si O O O Si O O O Si O Hf Hf O Hf O O O Hf O O Hf O O O O O O Hf Hf Hf O O O O Hf O Hf Hf O O Hf Hf O O Hf O Hf Hf O Hf O Hf O Hf O O O O O Hf O O Hf O O O Hf O O O O O O O O O O O Hf O Hf O O O O O O O Ac O O Ac O O O Y Ac Y Ac Ac Ac", "tags": "11011001011100100110111101100100010001010000011110010010001101101000101011122212211221222112121122221112122112222112111122112212112121122122111211111111111111111111", "positions_angstrom": [[5.238, 9.291, 11.099], [3.211, 6.606, 10.017], [6.627, 9.704, 5.553], [10.107, 3.999, 12.068], [9.655, 5.559, 11.998], [6.718, 4.893, 7.747], [4.509, 2.993, 8.46], [5.896, 2.887, 9.307], [7.6, 8.615, 7.845], [9.475, 8.057, 12.536], [6.514, 3.932, 12.808], [6.516, 8.844, 10.228], [5.556, 5.339, 5.41], [1.045, 4.351, 6.07], [4.146, 9.902, 10.067], [8.348, 3.036, 8.41], [1.243, 9.675, 5.684], [7.324, 4.687, 10.392], [1.335, 0.278, 11.73], [0.204, 8.68, 6.46], [4.547, 7.982, 11.78], [8.736, 6.861, 11.7], [5.612, 10.18, 12.359], [1.083, 9.667, 10.559], [4.457, 6.346, 7.529], [0.883, 4.003, 13.084], [3.759, 6.564, 11.543], [7.862, 9.688, 6.63], [9.864, 2.401, 6.373], [8.248, 9.939, 13.952], [4.021, 10.445, 8.569], [7.293, 3.114, 5.962], [2.915, 6.08, 5.436], [0.484, 2.327, 9.736], [3.371, 5.82, 8.592], [4.822, 3.277, 6.88], [7.117, 3.914, 8.99], [8.982, 9.655, 9.883], [1.555, 5.878, 6.326], [6.491, 5.107, 11.744], [3.652, 4.265, 9.009], [3.831, 10.454, 5.449], [1.917, 5.953, 7.907], [3.85, 1.557, 8.659], [6.113, 4.17, 6.408], [3.229, 1.062, 14.022], [4.925, 5.434, 11.537], [0.032, 0.107, 12.763], [7.246, 6.483, 12.276], [1.891, 1.73, 6.302], [5.171, 9.845, 7.588], [10.155, 3.455, 10.551], [8.015, 0.734, 7.118], [0.844, 2.901, 6.806], [9.682, 9.361, 13.527], [9.223, 9.119, 5.952], [2.683, 10.059, 7.734], [0.941, 3.118, 8.42], [10.492, 9.886, 9.342], [7.884, 8.55, 9.448], [2.395, 0.167, 6.247], [2.855, 6.463, 12.877], [1.403, 1.721, 10.97], [8.362, 2.306, 6.939], [10.415, 0.975, 9.043], [4.749, 7.971, 5.53], [0.517, 7.113, 6.068], [4.431, 6.442, 5.915], [8.549, 7.2, 10.115], [0.293, 8.938, 8.067], [9.192, 2.881, 12.874], [5.069, 9.499, 5.989], [6.306, 8.477, 16.059], [8.706, 4.486, 19.299], [8.344, 2.872, 16.591], [3.701, 9.103, 22.771], [4.818, 7.354, 23.06], [6.183, 0.351, 24.532], [8.199, 7.377, 17.387], [3.699, 5.608, 22.772], [4.816, 0.353, 23.057], [10.261, 3.884, 15.683], [4.928, 7.934, 18.31], [7.482, 9.097, 24.161], [3.701, 2.105, 22.77], [7.464, 6.237, 19.691], [8.951, 5.6, 22.772], [6.227, 2.097, 22.574], [8.626, 0.347, 24.583], [9.396, 1.373, 15.566], [2.997, 7.174, 17.886], [2.233, 9.101, 24.165], [3.029, 2.384, 20.684], [3.377, 3.855, 24.584], [1.879, 1.666, 14.818], [9.839, 9.246, 18.368], [8.626, 3.846, 24.581], [4.815, 3.856, 23.058], [8.63, 7.349, 24.589], [7.478, 2.096, 24.158], [5.734, 5.401, 20.441], [7.019, 1.755, 17.774], [2.348, 0.581, 20.433], [2.23, 2.104, 24.16], [5.515, 8.946, 20.122], [0.934, 3.854, 24.534], [8.952, 9.097, 22.771], [0.875, 5.626, 20.458], [4.984, 7.234, 20.951], [10.07, 7.349, 23.063], [10.066, 3.848, 23.058], [0.981, 9.092, 22.58], [7.481, 5.598, 24.161], [6.898, 3.63, 19.868], [8.964, 7.705, 19.3], [3.382, 7.356, 24.591], [0.85, 10.322, 19.421], [3.954, 2.34, 18.921], [9.901, 0.399, 20.738], [5.211, 0.267, 20.811], [6.229, 9.095, 22.576], [6.189, 7.349, 24.534], [5.514, 3.222, 18.081], [1.146, 0.898, 17.772], [6.184, 3.852, 24.532], [2.23, 5.604, 24.164], [5.386, 6.05, 15.531], [0.977, 2.097, 22.576], [9.461, 2.973, 18.272], [0.076, 2.483, 14.385], [6.228, 5.599, 22.576], [7.306, 4.548, 17.217], [0.978, 5.598, 22.578], [2.042, 8.886, 18.216], [2.414, 6.459, 19.6], [3.376, 0.355, 24.582], [8.95, 2.096, 22.768], [9.805, 4.14, 20.889], [0.939, 7.348, 24.539], [0.935, 0.353, 24.533], [1.777, 3.734, 19.961], [6.337, 6.632, 17.21], [10.098, 5.895, 18.817], [10.066, 0.348, 23.058], [4.297, 3.325, 16.534], [2.716, 7.902, 15.775], [3.636, 10.387, 15.067], [4.56, 3.856, 21.02], [7.384, 9.162, 19.637], [2.115, 5.6, 16.79], [4.349, 2.145, 13.681], [8.196, 9.715, 16.553], [2.632, 0.232, 12.689], [6.925, 2.596, 15.117], [4.743, 8.253, 14.414], [10.18, 7.316, 20.9], [0.038, 8.89, 14.854], [5.085, 5.279, 18.492], [5.267, 3.952, 14.742], [1.869, 3.262, 17.542], [1.743, 9.875, 16.229], [7.645, 1.256, 20.48], [1.206, 6.234, 14.725], [7.032, 1.514, 13.03]]}, "structure_after_r2SCAN": {"cell_angstrom": [10.5, 10.5, 30.0], "elements": "Si O O Si O O Si O O O O O O O O O O O Si Si O Si O O O O Si Si O O Si O O Si Si O Si O Si Si O O O O Si Si O O O O O O O Si Si O O O Si Si Si O O Si O O O Si O O O Si O Hf Hf O Hf O O O Hf O O Hf O O O O O O Hf Hf Hf O O O O Hf O Hf Hf O O Hf Hf O O Hf O Hf Hf O Hf O Hf O Hf O O O O O Hf O O Hf O O O Hf O O O O O O O O O O O Hf O Hf O O O O O O O Ac O O Ac O O O Y Ac Y Ac Ac Ac", "tags": "11011001011100100110111101100100010001010000011110010010001101101000101011122212211221222112121122221112122112222112111122112212112121122122111211111111111111111111", "positions_angstrom": [[5.226, 9.28, 11.09], [3.155, 6.588, 10.014], [6.627, 9.704, 5.553], [10.088, 4.012, 11.939], [9.876, 5.62, 11.824], [6.718, 4.893, 7.747], [4.509, 2.993, 8.46], [5.889, 2.912, 9.307], [7.6, 8.615, 7.845], [9.653, 8.081, 12.35], [6.336, 3.987, 12.727], [6.474, 8.752, 10.21], [5.556, 5.339, 5.41], [1.045, 4.351, 6.07], [4.15, 9.909, 10.051], [8.348, 3.036, 8.41], [1.243, 9.675, 5.684], [7.544, 4.601, 10.378], [1.312, 0.239, 11.675], [0.204, 8.68, 6.46], [4.457, 8.001, 11.749], [8.878, 6.872, 11.593], [5.641, 10.178, 12.318], [1.04, 9.614, 10.527], [4.457, 6.346, 7.529], [0.88, 3.858, 12.913], [3.94, 6.471, 11.444], [7.862, 9.688, 6.63], [9.864, 2.401, 6.373], [8.16, 9.742, 13.785], [4.021, 10.445, 8.569], [7.293, 3.114, 5.962], [2.915, 6.08, 5.436], [0.491, 2.281, 9.704], [3.371, 5.82, 8.592], [4.822, 3.277, 6.88], [7.117, 3.914, 8.99], [8.926, 9.685, 9.854], [1.555, 5.878, 6.326], [6.656, 5.114, 11.656], [3.652, 4.265, 9.009], [3.831, 10.454, 5.449], [1.917, 5.953, 7.907], [3.85, 1.557, 8.659], [6.113, 4.17, 6.408], [3.189, 1.008, 13.897], [5.267, 5.625, 10.992], [-0.044, 0.188, 12.658], [7.457, 6.422, 12.267], [1.891, 1.73, 6.302], [5.171, 9.845, 7.588], [10.13, 3.396, 10.458], [8.015, 0.734, 7.118], [0.844, 2.901, 6.806], [9.657, 9.364, 13.404], [9.223, 9.119, 5.952], [2.683, 10.059, 7.734], [0.941, 3.118, 8.42], [10.451, 9.871, 9.337], [7.86, 8.54, 9.444], [2.395, 0.167, 6.247], [3.308, 5.977, 12.864], [1.436, 1.669, 10.897], [8.362, 2.306, 6.939], [10.424, 0.947, 8.978], [4.749, 7.971, 5.53], [0.517, 7.113, 6.068], [4.431, 6.442, 5.915], [8.581, 7.189, 10.018], [0.293, 8.938, 8.067], [9.026, 3.056, 12.738], [5.069, 9.499, 5.989], [6.388, 8.446, 16.014], [8.714, 4.354, 18.995], [8.333, 2.871, 16.352], [3.735, 8.849, 22.41], [4.853, 7.1, 22.699], [6.218, 0.098, 24.171], [8.364, 7.233, 17.066], [3.734, 5.354, 22.41], [4.85, 0.099, 22.696], [10.268, 3.676, 15.507], [4.986, 7.729, 18.088], [7.516, 8.843, 23.8], [3.735, 1.852, 22.408], [7.476, 6.131, 19.339], [8.986, 5.346, 22.411], [6.262, 1.844, 22.213], [8.66, 0.093, 24.222], [8.935, 1.432, 14.985], [3.084, 7.0, 17.616], [2.268, 8.848, 23.804], [3.238, 2.112, 20.232], [3.411, 3.601, 24.223], [1.788, 1.547, 14.631], [10.01, 9.006, 18.084], [8.66, 3.592, 24.22], [4.85, 3.602, 22.696], [8.665, 7.095, 24.228], [7.513, 1.843, 23.797], [5.739, 5.169, 20.048], [7.08, 1.572, 17.442], [2.466, 0.332, 20.141], [2.265, 1.85, 23.799], [5.629, 8.737, 19.866], [0.969, 3.6, 24.172], [8.987, 8.843, 22.41], [0.947, 5.349, 20.134], [5.034, 7.001, 20.622], [10.104, 7.095, 22.702], [10.1, 3.595, 22.697], [1.016, 8.838, 22.219], [7.516, 5.344, 23.8], [6.944, 3.495, 19.55], [9.072, 7.51, 18.98], [3.417, 7.102, 24.23], [0.926, 10.112, 19.198], [4.107, 2.121, 18.444], [9.944, 0.162, 20.434], [5.248, 0.068, 20.456], [6.264, 8.841, 22.215], [6.223, 7.095, 24.173], [5.49, 3.088, 17.413], [1.098, 0.731, 17.543], [6.219, 3.598, 24.171], [2.265, 5.35, 23.802], [5.464, 6.019, 15.34], [1.012, 1.843, 22.215], [9.415, 2.765, 18.012], [-0.007, 2.364, 14.116], [6.263, 5.345, 22.214], [7.53, 4.564, 17.064], [1.013, 5.344, 22.217], [2.165, 8.715, 17.983], [2.497, 6.183, 19.264], [3.411, 0.101, 24.221], [8.985, 1.842, 22.407], [9.871, 3.909, 20.544], [0.974, 7.094, 24.178], [0.97, 0.1, 24.172], [1.896, 3.465, 19.672], [6.476, 6.55, 17.014], [10.19, 5.666, 18.496], [10.101, 0.094, 22.697], [3.973, 3.324, 16.144], [2.77, 7.826, 15.494], [3.716, 10.411, 14.958], [4.605, 3.63, 20.664], [7.468, 9.004, 19.24], [2.121, 5.52, 16.466], [4.238, 2.11, 13.43], [8.274, 9.677, 16.472], [2.603, 0.08, 12.609], [6.445, 2.908, 15.3], [4.883, 8.256, 14.33], [10.263, 7.061, 20.569], [0.084, 8.931, 14.68], [5.138, 5.068, 18.086], [4.778, 4.159, 14.379], [1.76, 3.156, 17.255], [1.816, 9.76, 16.065], [7.677, 1.153, 20.098], [1.22, 6.232, 14.518], [6.906, 1.578, 13.246]]}, "run_times": ["melt and quench of 2 cells with the learned potential PET-MAD, 64 runs (164 atoms): 2,298 to 8,428 s each on 4 vCPUs (AMD EPYC, Intel Xeon).", "r²SCAN relaxation, 128 runs (164 atoms): 363 to 3,059 s each on 16 vCPUs (AMD EPYC, Intel Xeon).", "HSE06 single point, 4 runs (164 atoms): 1,008 to 1,417 s each on 16 vCPUs (AMD EPYC, Intel Xeon)."]}